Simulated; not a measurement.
{"formula": "Cr5Rh6Sb", "space_group": "C2/m", "property": "altermagnetism and spin splitting", "method": {"name": "r²SCAN", "program": "dft", "known_error": "Its classing of a given order agreed with a second analysis for all 137 antiferromagnets in our tests, so it is as sure as the calculated order and structure."}, "notes": ["The values leave out spin–orbit coupling.", "The remaining notes are on the crystal's structure and ground state.", "r²SCAN can give a metal moments that are too large, or that the real one lacks, and can choose the wrong order.", "r²SCAN's large moments on Cr made several metals' volumes over 5% too large in our tests."], "caution": "The crystal's structure or ground state is in some doubt; see the notes after the results.", "values": {"is_altermagnet": false, "largest_spin_moment_within_a_sphere_μB": 2.97}, "structure": {"cell": {"a": 13.335, "b": 5.582, "c": 4.576, "beta": 94.39}, "sites": [["Cr", "2a", 0, 0, 0], ["Cr", "4i", 0.1682, 0, 0.6606], ["Cr", "4i", 0.3274, 0, 0.3488], ["Rh", "4h", 0, 0.2439, 0.5], ["Rh", "8j", 0.168, 0.2472, 0.1599], ["Sb", "2b", 0, 0.5, 0]], "relaxed_in": "r²SCAN", "starting_structure": "a calculated one from the Alexandria database"}, "ground_state": {"method": "r²SCAN", "program": "dft", "energy_above_hull_meV_per_atom": 0, "magnetic_order": "antiferromagnetic"}, "notes_on_the_results": {"notes": ["In the calculated order, spins are opposed in all of the Cr2–Cr3 pairs at 2.65 Å and in all at 2.79 Å. An element's sites are numbered as they come in the structure. The real crystal's pattern can be another.", "It isn't an altermagnet, since a translation takes one spin's atoms to the other's, which makes the two spins' bands the same at every k-point. None of the orders that were searched is one.", "The remaining notes are on the crystal's structure and ground state.", "The crystal's relaxation began in space group Immm with 12 atoms in the primitive cell, and didn't keep that symmetry.", "Against the structure on which the magnetic orders were first compared, the lowest one's relaxation strains the crystal by up to 14.9% and shifts atoms by up to 0.10 Å."]}}